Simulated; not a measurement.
{"molecule": "BF3(OH2)", "what": "The cross section and rate for the ionisation of aquatrifluoroboron by electrons, with its polarisability, in the gas", "formula": "H2BF3O", "ligands": {"OH2": "aqua"}, "about": "Each species is calculated as one molecule in vacuum, in its lowest form found. Molecules are chosen to fill series, and some have never been made.", "series": ["The ions of B(OH2)X3, in the gas", "The ions of BF3L (L neutral), in the gas", "The ions of BFₙ(OH2), in the gas"], "method": {"structure": "The lowest form found of the neutral, a singlet, from starts that the learned potential OrbMol-v2 proposed. It was relaxed in ωB97X-D3(BJ), in PySCF.", "cross_section": "The binary-encounter-Bethe (BEB) model of Kim and Rudd (Phys. Rev. A 50, 3954), a formula with no fitted constant, on the binding and kinetic energies of Hartree–Fock orbitals from PySCF 2.15.1. Those are in def2-TZVP. The level with the largest share (63%) of the orbital that ωB97X-D3(BJ)'s ion lacks is moved to ωB97M-V's vertical ionisation energy, as is any that lies above that, and the others keep Hartree–Fock's energies, which are often too deep. The rates depend strongly on those levels, so they're rougher than the peak. It's the total over all the ions that a collision gives, but leaves out excitation followed by autoionisation. Orbitals of like energies are listed together.", "on_G₀W₀'s_levels": "The same sum, on ωB97X-D3(BJ)'s orbitals in that basis, with their binding energies from PySCF's G₀W₀ (density-fitted, by analytic continuation), and with no level moved. Each estimates a band of the photoelectron spectrum, without spin–orbit coupling, though beyond about 20 eV a real band often breaks up into satellites. Levels that DFT puts deeper than 40 eV only keep DFT's energies, and are marked so. A level's make-up is Löwdin's, in the free atoms' orbitals.", "dipole_and_polarisability": "ωB97M-V without its VV10 term, in PySCF, with all electrons in x2c-TZVPPall and diffuse functions. The polarisability is the electronic part alone, from the dipole in small static fields."}, "checks_against_measurements": ["On 13 measured peak cross sections of main-group molecules (etchants, CO2 and halides of Si, Ga, Ge and Sn), BEB on Hartree–Fock's levels is off by a mean of 1.54 Å² (20.6%), and it misses the limits that were set beforehand (20% in values, 50% in their differences, and 85% of those with the right sign). Its mean signed error is -9.8%, and its largest is 3.71 Å². Its differences between related molecules are 38% off, and 10 of the 11 that are clearly not zero have the right sign. On those 13, BEB on G₀W₀'s levels is off by 22.7%, and misses the limits too. On 7 more (alcohols, oxides of nitrogen and C2H2), which are too few to judge, the two are off by 12.5% and 20.6%, or 16.1% and 19.5% with a rough value for SiMe4.", "The rates, and the cross sections away from the peak, aren't checked.", "On 240 measured photoelectron bands up to 20 eV, of 50 small closed-shell molecules with no metal (matched in order), G₀W₀ is off by a mean of 0.24 eV (1.6%) and at most 1.0 eV, which passes the limit of 3% that was set beforehand. On 58 measured first bands of closed shells, many with heavy atoms, G₀W₀ is off by a mean of 0.15 eV (1.3%) and at most 0.5 eV, which passes the limit of 3% that was set beforehand. Radicals' aren't checked.", "On 16 measured polarisabilities (of hydrides, halides, three metallocenes and OsO4), ωB97M-V is off by a mean of 0.31 Å³ (3.6%), which passes the limit of 6% that was set beforehand, as do its trends. It had no case like this one, so this counts as unchecked."], "doubts": ["Some of these results are doubtful; see the notes after them."], "vertical_ionisation_energy_eV": {"ωB97M-V": 13.96, "PBE0-D3(BJ)": 13.61, "r²SCAN-D4": 13.06, "B2GP-PLYP-D3(BJ)": 14.43, "CCSD(T)": 14.61}, "Hartree–Fock_orbitals_[binding_eV,kinetic_eV,electrons]": [[16.3, 74.6, 2], [16.6, 91.6, 2, "moved to the ionisation energy"], [17.2, 86.1, 4], [17.7, 84.7, 4], [18.4, 69.7, 2], [20.4, 76.3, 2], [20.5, 69.8, 4], [22.4, 50.5, 2], [22.4, 74.3, 2], [39.7, 72.5, 2], [43.1, 104.9, 4], [44.3, 97.6, 2], [210.8, 296.9, 2], [562.4, 794.4, 2], [715.2, 1013.3, 6]], "BEB_cross_section_Å²": {"15 eV": 0.0305, "20 eV": 0.503, "30 eV": 2.43, "50 eV": 4.74, "70 eV": 5.79, "100 eV": 6.32, "200 eV": 5.9, "500 eV": 3.95, "1000 eV": 2.52}, "its_peak": {"eV": 118, "Å²": 6.38}, "BEB_rate_coefficient_for_Maxwellian_electrons_m³_per_s": {"kT = 2 eV": {"value": 9.5e-18, "with_the_methods'_highest_and_lowest_ionisation_energies": [8e-18, 1.3e-17]}, "kT = 3 eV": {"value": 1.8e-16, "with_the_methods'_highest_and_lowest_ionisation_energies": [1.7e-16, 2.2e-16]}, "kT = 5 eV": {"value": 2.5e-15, "with_the_methods'_highest_and_lowest_ionisation_energies": [2.4e-15, 2.7e-15]}, "kT = 10 eV": {"value": 2.3e-14, "with_the_methods'_highest_and_lowest_ionisation_energies": [2.2e-14, 2.4e-14]}}, "on_G₀W₀'s_levels": {"G₀W₀_levels_[binding_eV,kinetic_eV,electrons,make-up]": [[14.6, 80.8, 2, "51% F 2p, 48% O 2p"], [14.6, 93.7, 2, "100% F 2p"], [15.2, 86.6, 4, "89% F 2p"], [15.8, 85.8, 4, "98% F 2p"], [16.7, 69.0, 2, "54% O 2p, 35% F 2p"], [18.5, 76.8, 4, "84% F 2p"], [18.8, 66.0, 2, "54% F 2p, 27% O 2p"], [20.3, 71.5, 2, "53% F 2p, 23% O 2p"], [21.5, 51.0, 2, "69% O 2p, 26% H 1s"], [35.0, 73.7, 2, "68% O 2s, 22% H 1s"], [37.1, 105.7, 4, "84% F 2s"], [38.3, 96.4, 2, "76% F 2s"], [190.0, 296.5, 2, "99% B 1s", "DFT's"], [525.7, 793.8, 2, "100% O 1s", "DFT's"], [673.4, 1012.8, 6, "100% F 1s", "DFT's"]], "BEB_cross_section_Å²": {"15 eV": 0.0214, "20 eV": 0.92, "30 eV": 3.19, "50 eV": 5.73, "70 eV": 6.83, "100 eV": 7.34, "200 eV": 6.72, "500 eV": 4.44, "1000 eV": 2.82}, "its_peak": {"eV": 112, "Å²": 7.36}, "BEB_rate_coefficient_for_Maxwellian_electrons_m³_per_s": {"kT = 2 eV": 1.7e-17, "kT = 3 eV": 3e-16, "kT = 5 eV": 3.6e-15, "kT = 10 eV": 3e-14}, "agreement": "Its first level, at 14.60 eV, is 5% above ωB97M-V's vertical ionisation energy without its spin–orbit shift. Its peak is 15% above that on Hartree–Fock's levels, and its rate at kT = 3 eV is 65% above theirs."}, "in_ωB97M-V": {"dipole_moment_D": 4.45, "mean_polarisability_Å³": 3.72}, "atoms_in_ωB97X-D3(BJ)_Å": "B 0.000 0.000 0.000; F -0.402 -0.965 -0.864; F 1.155 -0.209 0.650; F -0.979 0.649 0.678; O 0.454 1.294 -1.180; H 0.284 0.970 -2.074; H -0.116 2.059 -1.031", "notes_on_the_results": {"doubts": ["ωB97M-V is 0.65 eV from CCSD(T) for the vertical ionisation energy, so the main value is unsure.", "In B2GP-PLYP-D3(BJ), BF3(OH2)⁺ at the neutral's structure slid away from the electronic state that it started in."]}, "run_times": ["ωB97X-D3(BJ) relaxations of a neutral species, with its vibrations, and its single points in four functionals and with spin–orbit coupling, and its ions at that structure, its Hartree–Fock orbitals and its dipole in small fields, in PySCF (7 atoms): 363 s on 4 vCPUs (AMD EPYC).", "ωB97X-D3(BJ) single points of a neutral and its cation, with the neutral's Hartree–Fock orbitals and G0W0 levels, in PySCF (7 atoms): 29 s on 4 vCPUs (AMD EPYC)."]}